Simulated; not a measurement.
{"formula": "CaAuCdIn", "space_group": "Cmc2_1", "property": "Mössbauer parameters", "of": {"nucleus": "197Au"}, "method": {"name": "r²SCAN", "program": "dft", "known_error": "Those of linear gold(I) were 11 to 38% too small, and those of square-planar gold(III) up to 1.9 mm/s off, most of all where the measured one is near zero."}, "notes": ["Spin–orbit coupling is left out, which can move the gradients at and beside Au and In. In our tests it moved some heavy elements' by next to nothing, and Bi's in Bi₂Se₃ by over half.", "The line was fitted to shifts from −1.47 to +2.45 mm/s, so one outside that range may be further off."], "structure": {"cell": {"a": 4.512, "b": 10.442, "c": 7.941}, "sites": [["Ca", "4a", 0, 0.0696, 0], ["Au", "4a", 0, 0.2206, 0.4969], ["Cd", "4a", 0, 0.3649, 0.1938], ["In", "4a", 0, 0.3594, 0.8019]], "relaxed_in": "r²SCAN", "starting_structure": "a calculated one from the Open Quantum Materials Database"}, "values": {"sites": {"Au": {"isomer_shift_mm_per_s": null, "quadrupole_splitting_mm_per_s": 1.74, "Vzz_1e21_V_per_m2": 16.4, "asymmetry": 0.09, "Vzz_axis": "at 72° to its shortest bond (to In)"}}}, "ground_state": {"method": "r²SCAN", "program": "dft", "energy_above_hull_meV_per_atom": 0, "magnetic_order": "none"}, "notes_on_the_results": {"notes": ["The parameters are for atoms at rest. Velocities are for the γ ray of 77.3 keV. The splitting has the sign of eQVzz, for the ground level's tabulated quadrupole moment Q of +547 mb (Stone, IAEA, INDC(NDS)-0833, 2021).", "At Au the isomer shift comes out as +4.13 mm/s.", "By Löwdin's projections in the DFT code, Au's d orbitals hold 9.68 electrons, and dxy + dx²−y² − (dxz + dyz)/2 − dz² is −0.02, with z along the axis of Vzz. These counts move charge from anions to cations, so they compare only between sites with like neighbours, and to about 0.03 electron. A positive imbalance makes Vzz more positive, but uneven p orbitals, which aren't counted, often outweigh it.", "The isomer shift is against a source in Pt, from the density at the nucleus by a straight line that is fitted to the measured shifts of 12 sites. It misses those by nearly a fifth of their range, so the shift isn't given as a value."]}, "run_times": {"this_property": ["r²SCAN single point with electric field gradients (8 atoms, 2,240 k-points): 2.8 min on 4 vCPUs (Intel Xeon).", "r²SCAN single point with electric field gradients on a coarser k-mesh as a check (8 atoms, 1,024 k-points): 2.1 min on 4 vCPUs (Intel Xeon).", "r²SCAN single point (8 atoms, 480 k-points): 30 s on 4 vCPUs (AMD EPYC).", "Together these used 22 vCPU-minutes."]}}